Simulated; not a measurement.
{"formula": "La3FeAu", "space_group": "C2/m", "property": "magnetic moments under pressure", "method": {"name": "r²SCAN, from cells of slightly less and more volume with the shape and atoms relaxed, at 0 K", "program": "dft", "known_error": "In our tests of r²SCAN on three strongly magnetic metals, the net moment's fall with pressure was within 12% of the measured one in two of them, but three times too small in YFe₂, and in 29 crystals whose d ln m/d ln V was 1 or more, another meta-GGA found no magnetic order in half, and typically differed by a factor of two in the rest."}, "notes": ["The values leave out spin–orbit coupling.", "The remaining notes are on the crystal's structure and ground state.", "r²SCAN puts the magnetic metals Cr, Fe and Co too low in energy beside many of their compounds, so one that has been made can seem unstable, most of all where that element is among its competing phases.", "r²SCAN can give a metal moments that are too large, or that the real one lacks, and can choose the wrong order."], "caution": "Some of these results are doubtful; see the notes after them.", "structure": {"cell": {"a": 16.764, "b": 3.974, "c": 8.677, "beta": 93.06}, "sites": [["La", "4i", 0.0547, 0, 0.3123], ["La", "4i", 0.2329, 0, 0.6956], ["La", "4i", 0.4033, 0, 0.0518], ["Fe", "4i", 0.2189, 0, 0.0477], ["Au", "4i", 0.4057, 0, 0.4237]], "relaxed_in": "r²SCAN", "starting_structure": "a calculated one from the Alexandria database"}, "values": {"log_moment_slope_with_log_volume": null, "hydrostatic_bulk_modulus_GPa": null}, "ground_state": {"method": "r²SCAN", "program": "dft", "energy_above_hull_meV_per_atom": 116, "magnetic_order": "antiferromagnetic", "kind_of_order_is_decided_in_this_method": false}, "notes_on_the_results": {"notes": ["Under pressure the cell's shape doesn't follow smoothly, so the numbers that follow may be far off, and don't count as results. With 2% less and more volume (steps of 0.02 in ln V), and the shape and atoms relaxed, in the same magnetic order, the pressure changes by +0.72 and −0.51 GPa, which is a bulk modulus of 30.6 GPa. Each 1% of volume changes a by 0.24%, b by 0.62% and c by 0.18%, and the angles too. The integral of the spin density's size, which is 0.87 μB per atom, changes by −1.02% when squeezed and by +0.21% when stretched. Those make no single slope, as where the spin state changes. The squeezed side alone gives a d ln m/d ln V of 0.51 and the stretched side 0.11, and neither counts as a result.", "The remaining notes are on the crystal's structure and ground state.", "The magnetic order is undecided, since the lowest states are too close to rank with confidence."]}, "run_times": {"this_property": ["r²SCAN relaxation in a fixed cell, 9 runs (20 atoms, 180 k-points, spin-polarised): from 4.1 min (5 steps) to 9.8 min (6 steps) on 16 vCPUs, summing to 52 min."]}}